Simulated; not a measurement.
{"formula": "K2WO2(P2O7)", "space_group": "C2/c", "property": "spin–orbit splittings at the band edges", "method": {"name": "r²SCAN with spin–orbit coupling", "program": "dft", "known_error": "In our tests on 11 semiconductors with no atom heavier than tellurium, r²SCAN's split-off energies were typically 5% under the measured ones (in Carrier and Wei, arXiv:cond-mat/0403409), while its gaps are usually too narrow, and its spin splittings have had only one test against measurement (Sakano et al., arXiv:1205.3005)."}, "notes": ["The bands, and so the gap, were made self-consistent with spin–orbit coupling, with no atom moved.", "The crystal has an inversion, which with time reversal keeps every level twofold, so no band's spins are split.", "Coordinates of k are in the reciprocal axes of the conventional cell.", "The remaining notes are on the crystal's structure and ground state.", "In a wide-gap oxide of Ti, V, Nb, Ta, Mo or W, the gap in r²SCAN is typically 0 to 15% below the measured edge of absorption, by our tests."], "values": {"r²SCAN_gap_without_the_coupling_eV": 4.3, "r²SCAN_gap_with_the_coupling_eV": 4.22, "valence_top_at": "near k = (0.33, 0, 0.42)", "conduction_bottom_at": "Γ", "valence_spin_splitting_meV": 0, "valence_spin_splitting_coefficient_α_eV_Å": 0, "conduction_spin_splitting_meV": 0, "conduction_spin_splitting_coefficient_α_eV_Å": 0}, "structure": {"cell": {"a": 13.823, "b": 8.046, "c": 15.489, "beta": 98.85}, "sites": [["K", "8f", 0.1467, 0.1612, 0.2384], ["K", "8f", 0.1462, 0.0778, 0.975], ["W", "8f", 0.1148, 0.3536, 0.6359], ["P", "8f", 0.037, 0.3042, 0.4229], ["P", "8f", 0.1282, 0.4159, 0.845], ["O", "8f", 0.0257, 0.1521, 0.3677], ["O", "8f", 0.0365, 0.3187, 0.856], ["O", "8f", 0.0529, 0.4144, 0.0831], ["O", "8f", 0.0719, 0.2534, 0.5193], ["O", "8f", 0.121, 0.478, 0.7488], ["O", "8f", 0.1265, 0.4125, 0.3982], ["O", "8f", 0.1475, 0.1671, 0.687], ["O", "8f", 0.2217, 0.3314, 0.8793], ["O", "8f", 0.226, 0.4255, 0.6129]], "relaxed_in": "r²SCAN", "starting_structure": "a calculated one from the Materials Project"}, "ground_state": {"method": "r²SCAN", "program": "dft", "energy_above_hull_meV_per_atom": 0, "magnetic_order": "none"}, "notes_on_the_results": {"notes": ["Without the coupling, neither edge is a threefold level that lies clear of the other bands, so no split-off energy is given."]}, "run_times": {"this_property": ["r²SCAN+SOC single point with band energies (56 atoms, 15 k-points, with a search for the band edges over many further k-points): 59 s on 16 vCPUs (AMD EPYC)."]}}